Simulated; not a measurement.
{"step": "SiCl2* → SiCl* + Cl*", "covered_by": "C*, 12 in the cell, or 8.9 a nm²", "face": "Mo₃Si(110)", "about": "Part of a network of reactions for the thermal atomic layer deposition of Mo3Si on itself. The slab was cut from the crystal at rev-vdW-DF2's lattice (a = 4.891 Å), and is 6.7 Å thick, with its lowest 44% of atoms held and Si outermost. In rev-vdW-DF2 it had the lowest surface energy of 15 endings of 5 low-index faces that aren't polar, each in its smallest cell, at chemical potentials midway between those of the film's equilibria with its two neighbouring solids. In rev-vdW-DF2's tests of this slab with Cl, CO and an adatom, a finer k-mesh than the energies' moved an energy of adsorption by up to 0.008 eV (0.5%), a wider cell (where the site was the same) by 0.005 eV (0.3%), and more held layers by 0.05 eV (3.1%), where the percentages are of those energies' mean size.", "method": "Plane-wave PAW DFT in our DFT code. rev-vdW-DF2 made the structures and vibrations, from starts that learned potentials proposed, and r²SCAN+rVV10, optB88-vdW and RPBE are single points on those structures. optB88-vdW is close kin to rev-vdW-DF2, so their agreement shows little. RPBE has no dispersion, so it binds large fragments too weakly, to the slab and to each other. A star marks what is adsorbed. Energies are electronic, with no zero-point energy unless they say so. PET-MAD ran with D3 dispersion. The slab is Mo48Si24, with its lowest 32 atoms held, in a cell of 1.35 nm² by 25 Å, with a dipole correction. Its k-mesh is 2×2 shifted for structures and 3×3 shifted for energies, which are extrapolated from a Gaussian smearing of 0.2 eV. Each energy had a search for lower electronic states. rev-vdW-DF2's also tested for a magnet, and the other methods have spin only where it found one. In a bond or a structure the slab's atoms are marked (s) and the layer's (l), and z is from the slab's highest atom under the layer alone. Atoms count as bonded within 1.22 times the sum of their covalent radii plus 0.1 Å, and hollows of different stacking aren't told apart. Wavenumbers are with the slab held still, so by the reduced mass the stretch of a bond to one of its atoms is too low, by up to about half where that atom is much the lighter. The layer is held still too, so the stretch of a heavy atom's bond to one of its light atoms can be several times too low. The layer's copies are spectators, and whatever the equation names is added to them. Every structure has that same count, which stay whole on the slab but are arranged anew, and its energy is taken against the layer alone, as its own search arranged it, which needn't be the lowest way. What is added can squeeze the spectators into the rest of a small cell, which can cost more than on a wide face at this coverage. Only a metal atom that is added, bare or in a complex, may bond to spectators, and not if one of its ligands is their like. Any other bond to one counts as another species, and so as another step. Whether such a layer would form, or last at a process's temperature, isn't tested here. Each reactant and product is at its lowest found, in a cell of its own with the whole layer.", "the_layer_alone_in_rev-vdW-DF2": {"copies_by_their_bonds": {"C to 2 Mo and 2 Si": 6, "C to 3 Mo and 1 Si": 2, "C to 4 Mo and 1 Si": 2, "C to 5 Mo and 1 Si": 2}, "copies_under_a_slab_atom": 4, "it_rebuilds_the_face": "It moves atoms of the slab by up to about 1.6 Å."}, "search": "The learned potential PET-MAD began 18 scans and 40 guesses with the bonds half made, tried tops in 64 further arrangements of the spectators, and refined the lowest. DFT tried 2 of its lowest paths, and a lower one may exist. Moves between sites, of the spectators too, are taken to be faster than the step.", "known_errors": ["Against 15 barriers of small molecules on Ru, Rh, Ir and NiAl, derived from measurements (three are those of functionals that match molecular beams, one of them RPBE), the mean absolute error was 0.41 eV (46% of the mean size) in rev-vdW-DF2, 0.50 (55%) in r²SCAN+rVV10, 0.35 (39%) in optB88-vdW and 0.16 (18%) in RPBE. On average rev-vdW-DF2 put the 7 from the gas 0.56 eV (77%) too low, the 5 splittings on the surface 0.29 eV (31%) too low and the 3 recombinations 0.28 eV (22%) too high. In rev-vdW-DF2, 29 differences between them of over 0.2 eV (0.87 on average) were 58% off, and 86% had the right sign. So rev-vdW-DF2 missed our pass mark (0.2 eV and 25%, with differences under 50% off and 85% right in sign). RPBE met it. Trends between faces are barely tested. No measured case had a halogen, a precursor or a large ligand, or was on Mo or a silicide.", "That check is of clean faces. Among spectators only two values were checked, water's binding among O on Ru and CO's barrier to burning among O on Rh (with 0.44 of a layer, against the measured 0.5), and the mean absolute error was 0.18 eV (20% of the mean size) in rev-vdW-DF2, 0.33 (37%) in r²SCAN+rVV10, 0.18 (21%) in optB88-vdW and 0.27 (30%) in RPBE. These are too few for a pass.", "A lower arrangement may exist. A fragment that is no step's reactant has seldom had such a start.", "Of 161 random states and tops on covered faces, a search twice as long from another seed found one lower by over 0.1 eV for 29 (18%), by 1.12 eV at most, and only a higher one for 25. It found one for 1 of the 2 that had none.", "In 14 random cases with no spin in the narrower cells, VASP's r²SCAN+rVV10 gave the saddles' heights over their two ends within 0.008 eV of this program's on average (1.0% of their mean size), and 0.04 eV at worst."], "outcome": "The top is a saddle that was converged on DFT's forces, with a negative curvature along its mode. DFT relaxations from its two sides gave the structures before and after it. Those could stop at 0.05 eV/Å, so either may be a shelf and no true minimum.", "top_above_the_reactants_eV": {"covered": {"rev-vdW-DF2": 0.52, "r²SCAN+rVV10": 0.61, "optB88-vdW": 0.39, "RPBE": 0.31, "range": "0.30 eV, 66% of their mean size (0.22 eV without RPBE)"}, "clean": {"rev-vdW-DF2": 0.42, "r²SCAN+rVV10": 0.46, "optB88-vdW": 0.44, "RPBE": 0.31}}, "top_above_the_free_molecule_eV": {"covered": {"rev-vdW-DF2": -1.49, "r²SCAN+rVV10": -1.64, "optB88-vdW": -1.58, "RPBE": -0.75, "range": "0.89 eV, 65% of their mean size (0.15 eV without RPBE)", "signs": "agree"}, "clean": {"rev-vdW-DF2": -1.96, "r²SCAN+rVV10": -2.21, "optB88-vdW": -1.89, "RPBE": -1.35}}, "top_above_the_products_eV": {"covered": {"rev-vdW-DF2": 0.65, "r²SCAN+rVV10": 0.79, "optB88-vdW": 0.47, "RPBE": 0.74, "range": "0.32 eV, 48% of their mean size (0.32 eV without RPBE)"}, "clean": {"rev-vdW-DF2": 0.41, "r²SCAN+rVV10": 0.48, "optB88-vdW": 0.39, "RPBE": 0.33}}, "reaction_energy_eV": {"covered": {"rev-vdW-DF2": -0.13, "r²SCAN+rVV10": -0.18, "optB88-vdW": -0.08, "RPBE": -0.43, "range": "0.35 eV, 171% of their mean size (0.10 eV without RPBE)", "signs": "agree"}, "clean": {"rev-vdW-DF2": 0.01, "r²SCAN+rVV10": -0.02, "optB88-vdW": 0.05, "RPBE": -0.03}}, "rise_of_the_top_from_the_clean_face_eV": {"rev-vdW-DF2": 0.48, "r²SCAN+rVV10": 0.57, "optB88-vdW": 0.32, "RPBE": 0.6, "range": "0.28 eV, 57% of their mean size (0.25 eV without RPBE)", "signs": "agree"}, "rates": {"about": "By transition-state theory, at kT/h over the highest in free energy of the top and the two sides, with no tunnelling, diffusion or count of equivalent paths. Where two fragments meet, a constant is per site, and is to be multiplied by both coverages. The adsorbate's atoms vibrate harmonically on a rigid slab, with imaginary modes and those under 50 cm⁻¹ raised to that, which understates the entropy of what is loosely bound. They leave out the layer's own vibrations and the entropy of its arrangements.", "°C": [200, 300, 400], "forward": {"rev-vdW-DF2_zero_point_change_to_the_top_eV": -0.02, "rev-vdW-DF2_prefactor_over_the_top_at_300_°C_per_s": "8.6e+12", "log10_rate_constant_per_s": {"rev-vdW-DF2": [7.5, 8.5, 9.2], "r²SCAN+rVV10": [6.7, 7.8, 8.6], "optB88-vdW": [8.9, 9.6, 10.1], "RPBE": [9.8, 10.4, 10.8], "range": [3.1, 2.6, 2.2], "range_without_RPBE": [2.2, 1.8, 1.5]}}, "backward": {"rev-vdW-DF2_zero_point_change_to_the_top_eV": -0.01, "rev-vdW-DF2_prefactor_over_the_top_at_300_°C_per_s": "3.2e+12", "log10_rate_constant_per_s": {"rev-vdW-DF2": [5.7, 6.9, 7.7], "r²SCAN+rVV10": [4.2, 5.7, 6.7], "optB88-vdW": [7.6, 8.4, 9.1], "RPBE": [4.7, 6.1, 7.1], "range": [3.4, 2.7, 2.4], "range_without_RPBE": [3.4, 2.7, 2.4]}}, "from_the_gas": {"about": "Of an ideal gas that is trapped at every collision, and then either leaves or takes this step, on 15 sites a nm². It assumes a free way to where the path begins, which may be a ready hole in the layer, so the real chance may be orders of magnitude lower.", "collisions_per_site_and_s_at_10_Pa": [8100.0, 7400.0, 6800.0], "log10_chance_per_collision_if_the_way_in_is_free": {"rev-vdW-DF2": [0.0, 0.0, 0.0], "r²SCAN+rVV10": [0.0, 0.0, 0.0], "optB88-vdW": [0.0, 0.0, 0.0], "RPBE": [0.0, 0.0, -0.1], "range": [0.0, 0.0, 0.1], "range_without_RPBE": [0.0, 0.0, 0.0]}}}, "in_rev-vdW-DF2": {"apart": {"SiCl2*": "Cl to 1 Mo; Si to 1 Mo and 1 Si", "Cl*": "Cl to 1 Si", "SiCl*": "Si to 1 Mo and 3 Si"}, "along_the_path": {"before": {"eV_against_the_top_on_the_structures_mesh": -0.31, "parting_Si2–Cl3_Å": 2.11, "bonded": "Si to 2 Si"}, "top": {"eV_against_the_top_on_the_structures_mesh": 0.0, "parting_Si2–Cl3_Å": 3.15, "bonded": "Si to 2 Si; Cl to 1 Si"}, "after": {"eV_against_the_top_on_the_structures_mesh": 0.0, "parting_Si2–Cl3_Å": 3.65, "bonded": "Si to 2 Si; Cl to 1 Si"}}, "at_the_top": {"bonds_to_the_slab_Å": {"Si2–Si(s)": [2.4, 2.44], "Cl3–Si(s)": [2.13]}, "own_bonds_Å": {"Cl1–Si2": 2.09}, "bader_charge_e": -0.77, "bader_charges_e": {"Cl1": -0.72, "Si2": 0.68, "Cl3": -0.73}, "work_function_eV": {"the_layer_alone": 4.73, "with_it": 5.01}, "wavenumbers_cm-1": "5 59 76 97 103 138 290 329 487", "to_the_nearest_spectators_Å": ["Si2–C(l) 3.03", "Cl3–C(l) 3.24", "Si2–C(l) 3.42"], "structure_Å": "Cl1 0.00 0.00 2.47; Si2 0.16 -1.11 0.71; Cl3 2.02 -3.47 1.66; Si(s) 1.95 -0.30 -0.67; Si(s) -1.97 -2.09 0.01; Si(s) 2.84 -3.49 -0.31; C(l) -1.53 -1.42 -1.79; C(l) 1.53 -4.20 -1.46; C(l) 3.17 -1.70 -0.80"}}, "doubts": ["The barrier to getting through the layer from the gas has no estimate here, and may be what limits this step.", "Some of these results are doubtful; see the notes after them."], "notes_on_the_results": {"doubts": ["SiCl2*, with the layer, moves an atom of the slab by about 1.62 Å, so it doesn't simply lie on the face as that was cut.", "In rev-vdW-DF2 1 of 5 starts of SiCl2* didn't stay as they were. The lowest of those bonded to a spectator, or changed or pushed off one, 0.07 eV above the given state.", "Cl*, with the layer, moves an atom of the slab by about 1.6 Å, so it doesn't simply lie on the face as that was cut.", "SiCl*, with the layer, moves an atom of the slab by about 1.6 Å, so it doesn't simply lie on the face as that was cut.", "On a rigid slab the saddle has no imaginary mode, so its lowest one is left out of the rates.", "The top, with the layer, moves an atom of the slab by about 1.56 Å, so it doesn't simply lie on the face as that was cut."]}, "run_times": ["a search for a fragment's layers with the learned potential PET-MAD (92 atoms): 2,992 s on 16 vCPUs (AMD EPYC).", "anneals by molecular dynamics, and relaxations with a learned potential, and not DFT (84 atoms): 124 s on one shared H100.", "relaxations with a learned potential, and not DFT (84 atoms): 2 s on one shared H100.", "rev-vdW-DF2 relaxation of a slab in our DFT code, 5 runs (84 atoms): 95 to 214 s each on 16 vCPUs (AMD EPYC, Intel Xeon).", "rev-vdW-DF2 single point on a slab in our DFT code, with a search for lower electronic states, 4 runs (84 to 87 atoms): 30 to 444 s each on 16 vCPUs (AMD EPYC, Intel Xeon).", "a search for a fragment's poses with the learned potential PET-MAD (75 atoms): 285 s on 16 vCPUs (AMD EPYC).", "a search for a step's saddles with the learned potential PET-MAD, 2 runs (75 to 87 atoms): 618 to 1,648 s each on 16 vCPUs (AMD EPYC, Intel Xeon).", "a search for a fragment's poses among spectators with the learned potential PET-MAD (87 atoms): 896 s on 16 vCPUs (Intel Xeon).", "rev-vdW-DF2 search for a saddle and its ends in our DFT code, with the learned potential PET-MAD choosing the steps (87 atoms): 701 s on 16 vCPUs (AMD EPYC).", "r²SCAN+rVV10 single point on a slab in our DFT code, with a search for lower electronic states, 2 runs (84 to 87 atoms): 147 to 571 s each on 16 vCPUs (AMD EPYC, Intel Xeon).", "optB88-vdW single point on a slab in our DFT code, with a search for lower electronic states, 2 runs (84 to 87 atoms): 49 to 82 s each on 16 vCPUs (AMD EPYC).", "RPBE single point on a slab in our DFT code, with a search for lower electronic states, 2 runs (84 to 87 atoms): 49 to 84 s each on 16 vCPUs (AMD EPYC, Intel Xeon).", "rev-vdW-DF2 force constants of an adsorbate by finite differences in our DFT code (87 atoms): 478 s on 16 vCPUs (Intel Xeon)."]}